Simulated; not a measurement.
{"formula": "Ba2AuZn3In4", "space_group": "P-4m2", "property": "Mössbauer parameters", "of": {"nucleus": "197Au"}, "method": {"name": "r²SCAN", "program": "dft", "known_error": "Those of linear gold(I) were 11 to 38% too small, and those of square-planar gold(III) up to 1.9 mm/s off, most of all where the measured one is near zero."}, "notes": ["Spin–orbit coupling is left out, which can move the gradients at and beside Au and In. In our tests it moved some heavy elements' by next to nothing, and Bi's in Bi₂Se₃ by over half.", "The line was fitted to shifts from −1.47 to +2.45 mm/s, so one outside that range may be further off."], "values": {"sites": {"Au": {"isomer_shift_mm_per_s": null, "quadrupole_splitting_mm_per_s": 0.14, "Vzz_1e21_V_per_m2": 1.31, "asymmetry": 0, "Vzz_axis": "along c"}}}, "structure": {"cell": {"a": 4.767, "c": 11.345}, "sites": [["Ba", "2g", 0, 0.5, 0.2431], ["Au", "1a", 0, 0, 0], ["Zn", "1b", 0.5, 0.5, 0], ["Zn", "2g", 0, 0.5, 0.6341], ["In", "1c", 0.5, 0.5, 0.5], ["In", "1d", 0, 0, 0.5], ["In", "2g", 0, 0.5, 0.8756]], "relaxed_in": "r²SCAN", "starting_structure": "a calculated one from the Alexandria database"}, "ground_state": {"method": "r²SCAN", "program": "dft", "energy_above_hull_meV_per_atom": 62, "magnetic_order": "none"}, "notes_on_the_results": {"notes": ["The parameters are for atoms at rest. Velocities are for the γ ray of 77.3 keV. The splitting has the sign of eQVzz, for the ground level's tabulated quadrupole moment Q of +547 mb (Stone, IAEA, INDC(NDS)-0833, 2021).", "At Au the isomer shift comes out as +3.63 mm/s.", "At Au, a coarser mesh of k-points changes the quadrupole splitting by 0.03 mm/s.", "By Löwdin's projections in the DFT code, Au's d orbitals hold 9.67 electrons, and dxy + dx²−y² − (dxz + dyz)/2 − dz² is +0.01, with z along the axis of Vzz. These counts move charge from anions to cations, so they compare only between sites with like neighbours, and to about 0.03 electron. A positive imbalance makes Vzz more positive, but uneven p orbitals, which aren't counted, often outweigh it.", "The isomer shift is against a source in Pt, from the density at the nucleus by a straight line that is fitted to the measured shifts of 12 sites. It misses those by nearly a fifth of their range, so the shift isn't given as a value."]}, "run_times": {"this_property": ["r²SCAN single point with electric field gradients (10 atoms, 1,440 k-points): 3.1 min on 4 vCPUs (Intel Xeon).", "r²SCAN single point with electric field gradients on a coarser k-mesh as a check (10 atoms, 726 k-points): 44 s on 4 vCPUs (Intel Xeon).", "r²SCAN single point (10 atoms, 384 k-points): 43 s on 4 vCPUs (AMD EPYC).", "Together these used 18 vCPU-minutes."]}}